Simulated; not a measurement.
{"material": "amorphous SiO₂/largely crystalline HfO₂ with an oxide layer of Po, at 10.9×10¹⁴ cations/cm²", "family": "thinner and thicker dipole layers between amorphous silica and largely crystalline hafnia", "design": {"dopant": "Po", "codopant": null, "share": 50, "cations": 12}, "added_cations_1e14_per_cm2": {"Po": 10.88}, "method": "Learned potentials made this structure. NEP89 quenched the two films, and PET-MAD relaxed them, and then, with every mass set to 25 u, melted the middle of the stack at 5000 K, held it at 3200 K for 4.5 ps, cooled it to 1400 K in 9 ps and then to 100 K, and relaxed it. r²SCAN at 500 eV (PAW, Γ point, dipole correction) then relaxed it for up to 12 steps, towards 0.12 eV/Å. Atoms tagged 0 stayed where the potentials put them, and those tagged 2 moved as one body. The undoped stacks' and crystalline oxides' values were calculated beforehand in the DFT code, with the same PAW files. A threshold shift is the vacuum step of a blank, which is the same stack with a layer of HfO₂, less this stack's. The blank's layer has as many cations as this one. What HSE06 adds to the blank is taken from a blank with eight. No cell was tested for whether bonds still join the silica to the hafnia.", "check_against_measurements": "At this dose the method failed its check. With La, Al and Y, mean shifts from the blank were 0.37 V off, where predicting no shift gives 0.29, though the three came out in the measured order. From the stack with no layer, which wasn't the check's zero, they were 0.20 V off. The measured values were interpolated or scaled from other doses, and the other elements and quantities are unchecked at this one. No measured shift was compared for Po.", "limits": "There is no silicon channel, gate metal or fixed charge, and the layer was put at the interface by hand. The potentials have no explicit long-range electrostatics. PET-MAD's energies favour large dipoles more than r²SCAN's do, so it probably exaggerates differences between layers. The slab's free faces can set its gap. The melt's height is fixed by an assumed volume for each oxide, which the added thickness mostly repeats.", "note": "This is one small glass. Its step scatters from glass to glass by 0.6 to 1.2 V, depending on the layer, so only the mean of many is a prediction. A state's shares are as the DFT code divides it among the atoms, and another division would give other shares.", "zero_of_the_shifts": "The blank only adds HfO₂ to HfO₂, which should shift nothing, yet its vacuum step lies 0.41 ± 0.05 V from that of the stack with no layer, for an unknown cause. So the zero of these shifts is unsure by about that much, and those from the blank were mostly more negative than the measured ones.", "threshold_shift_of_all_cells_V": {"mean": -0.994, "standard_error": 0.062, "cells": 125, "mean_from_the_stack_with_no_layer": -0.578}, "r2SCAN": {"vacuum_step_hafnia_less_silica_eV": -0.0, "slab_gap_eV": 1.723, "highest_filled_state_shares": {"O": 0.94, "Si": 0.0, "Hf": 0.06, "Po": 0.01}, "lowest_empty_state_shares": {"O": 0.4, "Si": 0.04, "Hf": 0.0, "Po": 0.56}, "threshold_shift_V": -1.976, "largest_force_left_eV_per_angstrom": 0.295, "dopants": {"Po": {"effective_coordination_number": 4.01, "oxygen_bond_angstrom": 2.108, "share_of_its_oxygens_on_Si": 0.45, "share_of_its_oxygens_on_Hf": 0.34}}, "Si_O_Si_bridges": 38, "oxygens_on_one_Si": 20, "O_O_bonds": 0}, "structure_from_the_learned_potentials": {"cell_angstrom": [10.5, 10.5, 31.0], "elements": "O O Si O Si O O O O O Si Si O O O O O O O Si O O Si O O O O O Si O O O O Si O Si O Si O O Si O O O Si O O O Si O Si Si Si Si Si O O O O O O O O O Si Si Si Si O Si O Si Hf O O O Hf Hf O O O O O O Hf Hf O O O O O O O O O O O O O O O Hf Hf O O Hf Hf O O Hf Hf O O O Hf O O Hf Hf Hf O Hf O O O O O Hf O O Hf Hf O Hf O O O O Hf Hf O O Hf Hf O O Po Po O Po Po Po O O O O Po O Po O O O O O O Po O O O O O Po O Po Po O O O O Po", "tags": "000100110111100000111011001101010000010101100100101111111100111110000000112212212121222121111221222222112111122221221122112121122211211112121112111111111111111111111111111111111111", "positions_angstrom": [[3.497, 2.172, 6.128], [4.709, 10.22, 8.455], [0.591, 2.062, 8.49], [7.351, 2.529, 8.94], [2.102, 1.363, 6.138], [1.678, 7.81, 5.03], [0.719, 2.241, 10.071], [10.231, 1.85, 16.14], [9.574, 1.588, 8.146], [8.406, 0.793, 10.545], [6.985, 3.962, 9.516], [5.216, 6.739, 13.767], [5.879, 4.097, 10.663], [1.025, 2.388, 5.473], [9.637, 4.157, 6.221], [4.038, 8.484, 5.682], [7.383, 0.137, 8.097], [5.687, 0.768, 6.288], [2.667, 7.503, 20.005], [4.533, 4.732, 11.32], [10.32, 4.285, 15.284], [10.448, 8.305, 8.763], [4.594, 1.014, 9.464], [10.04, 6.455, 10.361], [1.365, 6.654, 7.411], [8.922, 6.267, 7.841], [7.866, 7.905, 9.43], [2.408, 7.824, 9.682], [2.509, 8.99, 5.788], [3.143, 5.849, 17.606], [2.26, 10.498, 5.263], [3.221, 0.992, 10.295], [4.19, 7.248, 8.059], [8.236, 1.189, 8.965], [9.948, 6.637, 5.495], [6.011, 10.142, 7.429], [7.526, 5.428, 5.801], [3.901, 7.119, 9.615], [5.747, 3.474, 6.203], [9.093, 3.482, 17.611], [4.978, 2.168, 6.742], [7.271, 6.762, 11.615], [7.618, 7.137, 17.896], [4.911, 2.234, 8.385], [9.001, 5.64, 6.35], [5.21, 7.797, 10.295], [5.216, 6.1, 6.163], [1.629, 1.094, 7.686], [6.502, 3.516, 15.929], [0.963, 3.523, 7.85], [0.667, 9.257, 16.987], [9.283, 7.204, 9.095], [9.361, 3.216, 16.013], [8.007, 6.713, 13.06], [6.782, 7.935, 10.638], [3.755, 5.606, 10.17], [8.961, 5.341, 12.921], [6.797, 6.514, 14.128], [6.573, 4.87, 8.256], [2.074, 9.091, 7.341], [6.837, 4.738, 16.914], [8.404, 4.423, 10.169], [4.852, 0.136, 18.462], [5.776, 0.99, 10.581], [7.052, 0.414, 11.417], [6.244, 4.941, 6.649], [4.938, 7.596, 6.691], [1.471, 7.997, 8.336], [6.199, 8.6, 6.963], [1.042, 6.544, 5.812], [1.518, 5.007, 5.528], [0.704, 3.779, 6.248], [2.688, 8.861, 21.781], [5.915, 7.775, 20.029], [6.268, 6.555, 24.155], [9.768, 4.032, 23.965], [6.455, 4.18, 21.672], [8.018, 5.439, 24.447], [8.013, 9.319, 25.901], [10.028, 0.098, 13.914], [6.268, 4.03, 23.963], [0.264, 10.309, 18.062], [2.767, 6.554, 24.156], [9.7, 0.563, 20.404], [4.517, 5.44, 24.447], [1.016, 0.192, 24.433], [8.02, 6.88, 25.967], [3.507, 2.359, 18.61], [9.766, 1.311, 24.147], [4.488, 10.399, 22.242], [8.317, 3.049, 21.461], [9.793, 5.464, 20.056], [0.815, 7.956, 21.531], [4.515, 9.32, 25.905], [4.517, 6.879, 25.97], [4.517, 4.836, 22.123], [6.264, 9.283, 23.951], [4.515, 4.066, 25.916], [9.767, 6.557, 24.145], [4.515, 1.624, 25.962], [9.768, 9.286, 23.949], [6.268, 8.029, 25.537], [0.492, 7.106, 19.58], [10.091, 6.026, 17.67], [2.767, 9.28, 23.951], [9.589, 9.158, 21.653], [9.776, 4.433, 21.802], [1.08, 5.315, 22.364], [8.312, 0.18, 16.724], [1.016, 5.44, 24.446], [9.768, 8.027, 25.532], [1.018, 4.066, 25.918], [1.016, 1.623, 25.964], [7.712, 1.479, 18.896], [2.767, 8.029, 25.538], [2.766, 1.306, 24.145], [4.292, 6.192, 14.995], [4.451, 0.909, 20.415], [9.767, 2.773, 25.545], [6.267, 2.772, 25.543], [6.303, 10.213, 20.427], [7.691, 1.284, 20.817], [8.016, 4.066, 25.919], [2.667, 10.284, 20.302], [2.765, 4.03, 23.962], [4.38, 7.804, 22.054], [0.698, 2.922, 21.697], [4.515, 0.19, 24.431], [1.012, 6.878, 25.967], [6.266, 1.307, 24.149], [8.094, 5.274, 18.421], [2.605, 4.018, 21.837], [8.017, 1.624, 25.965], [1.172, 1.21, 20.763], [1.001, 10.418, 22.33], [4.802, 7.727, 17.802], [3.038, 2.165, 21.248], [1.016, 9.318, 25.904], [9.472, 1.315, 18.118], [8.017, 0.193, 24.432], [7.976, 8.06, 21.924], [9.61, 8.391, 19.721], [6.135, 8.805, 21.913], [2.767, 2.772, 25.541], [6.772, 4.93, 19.867], [4.847, 5.772, 12.519], [9.984, 4.675, 11.316], [8.456, 9.782, 14.927], [5.566, 3.85, 14.618], [1.99, 3.699, 18.115], [4.26, 6.398, 19.449], [3.583, 3.787, 14.229], [4.853, 8.252, 13.393], [9.923, 8.66, 16.053], [5.799, 2.306, 16.756], [1.523, 6.463, 15.242], [3.114, 7.41, 16.29], [2.512, 4.721, 19.913], [6.536, 8.817, 18.393], [6.957, 9.314, 11.403], [8.948, 7.897, 13.537], [8.054, 0.048, 22.38], [7.928, 3.029, 15.271], [3.762, 1.736, 14.244], [3.664, 3.575, 12.005], [4.136, 1.196, 16.866], [1.776, 9.824, 15.91], [6.907, 0.78, 12.978], [2.87, 3.113, 16.181], [1.356, 7.974, 17.706], [8.003, 5.317, 22.404], [10.061, 6.351, 15.666], [2.326, 10.294, 13.092], [1.265, 0.998, 14.595], [1.437, 0.632, 11.308], [0.975, 2.071, 12.631], [0.74, 2.234, 18.97], [5.176, 10.161, 15.383], [5.848, 2.3, 21.075], [4.761, 10.399, 13.466]]}, "structure_after_r2SCAN": {"cell_angstrom": [10.5, 10.5, 31.0], "elements": "O O Si O Si O O O O O Si Si O O O O O O O Si O O Si O O O O O Si O O O O Si O Si O Si O O Si O O O Si O O O Si O Si Si Si Si Si O O O O O O O O O Si Si Si Si O Si O Si Hf O O O Hf Hf O O O O O O Hf Hf O O O O O O O O O O O O O O O Hf Hf O O Hf Hf O O Hf Hf O O O Hf O O Hf Hf Hf O Hf O O O O O Hf O O Hf Hf O Hf O O O O Hf Hf O O Hf Hf O O Po Po O Po Po Po O O O O Po O Po O O O O O O Po O O O O O Po O Po Po O O O O Po", "tags": "000100110111100000111011001101010000010101100100101111111100111110000000112212212121222121111221222222112111122221221122112121122211211112121112111111111111111111111111111111111111", "positions_angstrom": [[3.497, 2.172, 6.128], [4.709, 10.22, 8.455], [0.591, 2.062, 8.49], [7.345, 2.524, 8.924], [2.102, 1.363, 6.138], [1.678, 7.81, 5.03], [0.702, 2.216, 10.077], [10.381, 1.779, 16.165], [9.574, 1.588, 8.146], [8.403, 0.788, 10.542], [6.976, 3.95, 9.515], [5.318, 6.671, 13.831], [5.866, 4.093, 10.65], [1.025, 2.388, 5.473], [9.637, 4.157, 6.221], [4.038, 8.484, 5.682], [7.383, 0.137, 8.097], [5.687, 0.768, 6.288], [2.566, 7.45, 20.064], [4.538, 4.734, 11.345], [10.368, 4.256, 15.354], [10.448, 8.305, 8.763], [4.594, 1.017, 9.466], [10.077, 6.418, 10.323], [1.365, 6.654, 7.411], [8.922, 6.267, 7.841], [7.888, 7.902, 9.458], [2.423, 7.844, 9.675], [2.509, 8.99, 5.788], [3.305, 5.651, 17.728], [2.26, 10.498, 5.263], [3.221, 1.002, 10.295], [4.19, 7.248, 8.059], [8.236, 1.189, 8.965], [9.948, 6.637, 5.495], [6.011, 10.142, 7.429], [7.526, 5.428, 5.801], [3.916, 7.13, 9.623], [5.747, 3.474, 6.203], [9.162, 3.36, 17.659], [4.978, 2.168, 6.742], [7.348, 6.766, 11.646], [7.717, 7.028, 17.846], [4.911, 2.234, 8.385], [9.001, 5.64, 6.35], [5.245, 7.78, 10.301], [5.216, 6.1, 6.163], [1.629, 1.094, 7.686], [6.663, 3.432, 15.888], [0.963, 3.523, 7.85], [0.866, 9.231, 16.995], [9.294, 7.201, 9.093], [9.472, 3.127, 16.065], [8.098, 6.674, 13.087], [6.812, 7.922, 10.675], [3.762, 5.634, 10.207], [9.069, 5.315, 12.904], [6.908, 6.434, 14.158], [6.573, 4.87, 8.256], [2.074, 9.091, 7.341], [7.042, 4.685, 16.812], [8.398, 4.373, 10.198], [4.873, 0.133, 18.502], [5.776, 0.978, 10.58], [7.054, 0.417, 11.423], [6.244, 4.941, 6.649], [4.938, 7.596, 6.691], [1.471, 7.997, 8.336], [6.199, 8.6, 6.963], [1.042, 6.544, 5.812], [1.518, 5.007, 5.528], [0.704, 3.779, 6.248], [2.591, 8.824, 21.782], [6.272, 7.532, 20.146], [6.201, 6.453, 24.168], [9.701, 3.93, 23.978], [6.424, 4.046, 21.671], [7.951, 5.337, 24.46], [7.947, 9.216, 25.914], [10.207, 0.144, 13.883], [6.201, 3.928, 23.976], [0.36, 10.206, 18.103], [2.701, 6.452, 24.169], [9.686, 0.491, 20.407], [4.45, 5.338, 24.46], [0.949, 0.09, 24.446], [7.954, 6.778, 25.98], [3.617, 2.444, 18.569], [9.7, 1.209, 24.16], [4.421, 10.246, 22.245], [8.285, 2.947, 21.416], [9.712, 5.386, 20.081], [0.756, 7.852, 21.617], [4.448, 9.217, 25.917], [4.451, 6.777, 25.983], [4.465, 4.79, 22.041], [6.198, 9.18, 23.964], [4.449, 3.964, 25.929], [9.701, 6.455, 24.158], [4.448, 1.522, 25.974], [9.701, 9.183, 23.962], [6.201, 7.927, 25.55], [0.473, 7.008, 19.635], [10.227, 5.924, 17.739], [2.701, 9.178, 23.963], [9.594, 9.073, 21.707], [9.714, 4.341, 21.842], [1.01, 5.225, 22.37], [8.437, 0.046, 16.726], [0.949, 5.338, 24.458], [9.701, 7.925, 25.545], [0.951, 3.964, 25.93], [0.95, 1.521, 25.976], [7.734, 1.305, 18.87], [2.701, 7.926, 25.551], [2.7, 1.204, 24.158], [4.447, 6.097, 15.077], [4.425, 0.792, 20.462], [9.7, 2.671, 25.558], [6.2, 2.67, 25.556], [6.283, 10.07, 20.428], [7.672, 1.176, 20.791], [7.949, 3.963, 25.932], [2.622, 10.202, 20.296], [2.699, 3.928, 23.975], [4.396, 7.681, 21.782], [0.651, 2.822, 21.733], [4.449, 0.088, 24.444], [0.946, 6.776, 25.98], [6.2, 1.205, 24.162], [8.118, 5.168, 18.471], [2.513, 3.912, 21.86], [7.95, 1.521, 25.978], [1.141, 1.152, 20.754], [0.97, 10.315, 22.318], [4.816, 7.731, 18.103], [3.013, 2.09, 21.208], [0.949, 9.216, 25.916], [9.533, 1.196, 18.157], [7.95, 0.091, 24.445], [8.039, 7.933, 22.056], [9.592, 8.305, 19.761], [6.259, 8.728, 21.946], [2.7, 2.67, 25.554], [6.716, 4.78, 19.832], [4.923, 5.741, 12.554], [9.997, 4.655, 11.27], [8.689, 9.765, 14.902], [5.736, 3.729, 14.573], [2.046, 3.704, 18.142], [4.321, 6.438, 19.939], [3.726, 3.742, 14.258], [4.992, 8.196, 13.475], [10.191, 8.657, 15.95], [5.924, 2.307, 16.797], [1.686, 6.326, 15.348], [3.284, 7.201, 16.511], [2.374, 4.679, 19.974], [6.651, 8.63, 18.499], [6.956, 9.312, 11.428], [9.046, 7.848, 13.576], [7.949, -0.083, 22.362], [8.076, 2.852, 15.275], [3.879, 1.692, 14.196], [3.656, 3.587, 12.005], [4.272, 1.208, 16.933], [2.004, 9.902, 16.009], [6.922, 0.784, 12.98], [2.807, 3.065, 16.05], [1.458, 7.894, 17.702], [7.926, 5.198, 22.401], [10.234, 6.298, 15.771], [2.453, 10.275, 13.097], [1.451, 1.026, 14.649], [1.507, 0.675, 11.39], [1.199, 2.153, 12.675], [0.81, 2.169, 18.977], [5.309, 10.144, 15.432], [5.828, 2.164, 21.096], [4.863, 10.349, 13.536]]}, "run_times": ["melt and quench of 2 cells with the learned potential PET-MAD, 64 runs (180 atoms): 2,282 to 5,614 s each on 4 vCPUs (AMD EPYC, Intel Xeon).", "r²SCAN relaxation, 125 runs (180 atoms): 620 to 2,383 s each on 16 vCPUs (AMD EPYC, Intel Xeon).", "HSE06 single point, 4 runs (180 atoms): 995 to 1,113 s each on 16 vCPUs (AMD EPYC)."]}